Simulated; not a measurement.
{"formula": "Al2SnO5", "space_group": "Cmcm", "property": "band gap", "method": {"name": "HSE06, without phonons or spin–orbit coupling, but for the values that name the coupling", "program": "dft"}, "notes": ["HSE06's band edges were sought on its k-mesh, at points where the ground state's bands lie at or near their edges, and where its own levels pointed to a narrower gap. So a place that symmetry doesn't fix is usually taken from those bands, and is only rough.", "The change that spin–orbit coupling makes to the gap is from HSE06 made self-consistent with it.", "Coordinates of k are in the reciprocal axes of the conventional cell."], "structure": {"cell": {"a": 3.637, "b": 9.571, "c": 10.057}, "sites": [["Al", "8f", 0, 0.1361, 0.0528], ["Sn", "4c", 0, 0.8133, 0.25], ["O", "4c", 0, 0.2226, 0.25], ["O", "8f", 0, 0.0435, 0.6097], ["O", "8f", 0, 0.3102, 0.5659]], "relaxed_in": "r²SCAN", "starting_structure": "a calculated one from the Alexandria database"}, "values": {"band_gap_eV": 5.1, "gap_type": "indirect", "valence_top_at": "near k = (0.2, 1, 0)", "conduction_bottom_at": "Γ", "least_direct_gap_eV": 5.23, "least_direct_gap_at": "Γ", "band_gap_with_spin_orbit_eV": 5.1, "least_direct_gap_with_spin_orbit_eV": 5.23}, "ground_state": {"method": "r²SCAN", "program": "dft", "energy_above_hull_meV_per_atom": 98, "band_gap_eV": 4.05, "band_gap_with_spin_orbit_eV": 4.06, "magnetic_order": "none"}, "notes_on_the_results": {"on_the_method": {"known_error": "In our tests on crystals other than halides to which it gave 4 to 6 eV, HSE06 missed 14 measured band gaps by 0.4 eV on average, nearly always too narrow, and 28 edges of absorption by as much, either way."}}, "run_times": {"this_property": ["HSE06 single point with band energies, 2 runs (16 atoms): 9 s (24 k-points, bands at 2 k-points) and 12 s (30 k-points, bands at 4 k-points) on 16 vCPUs (AMD EPYC).", "HSE06+SOC single point with band energies (16 atoms, 24 k-points, bands at 2 k-points): 71 s on 16 vCPUs (AMD EPYC).", "Together these used 25 vCPU-minutes."]}}